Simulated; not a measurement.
{"material": "β-Al₀.₂₅Ga₁.₇₅O₃/β-Al₀.₇₅In₀.₂₅GaO₃ on β-Ga₂O₃(010)", "family": "junctions of β-Ga₂O₃'s alloys", "design": {"substrate": "beta-Ga2O3", "face": "010", "first": "beta-Al0.25Ga1.75O3", "second": "beta-Al0.75In0.25GaO3"}, "junction": "β-Al₀.₂₅Ga₁.₇₅O₃/β-Al₀.₇₅In₀.₂₅GaO₃ on β-Ga₂O₃(010)", "structure": "β-gallia", "substrate": "β-Ga₂O₃", "face": "(010)", "method": {"program": "dft", "version": "0.2.0 for most permittivities and relaxations of superlattices", "settings": "PAW at 520 eV. Each layer is relaxed in r²SCAN as a strained bulk crystal. Its band edges are those of a dielectric-dependent hybrid, which is PBE0 with its share of exact exchange set once to the inverse of the layer's electronic permittivity in r²SCAN. r²SCAN adds the shifts from a finer k-mesh and from spin–orbit coupling. The potentials at the atoms of an r²SCAN superlattice line up the two layers, whose middles are held while the interfaces relax, and the barriers are the mean of its two interfaces'."}, "check_against_measurements": {"summary": "The barrier for electrons was compared with 10 measured junctions of β-(Al,Ga)₂O₃ on β-Ga₂O₃ (Bhuiyan et al., 2020, 2021 and 2023; Wakabayashi et al., 2018), each a valence offset from photoemission plus measured gaps, with up to 52% Al, which was rounded to eighths. Its mean error was 0.07 eV in a value and 0.12 eV in a change between two junctions, but nine of the ten come from one laboratory and are uncertain by 0.15 to 0.2 eV, and four are on (100), which isn't offered here since its calculated value depends by up to 0.2 eV on where the alloy's cell is cut. The barrier for holes, on which the type of alignment rests, failed its check, and the face's effect, alloys with In or more Al, other substrates and the gaps are unchecked.", "properties": {"barrier for electrons": {"bar": "met", "least_change_taken_as_resolved": "0.2 eV"}}, "failed": {"barrier for holes": "an error in a change of 0.133 eV, against a bar of 0.06 and 0.125 for predicting no change"}}, "warnings": "An alloy is one small ordered cell, the interfaces are undoped, and the atoms don't vibrate. Whether a layer could be grown, or would relax its strain, separate or take another structure, is untested.", "definitions": "The barrier for electrons is the second layer's conduction edge less the first's, and that for holes is the first's valence edge less the second's. Of the four methods, the last is the result, and the only one that the check against measurements speaks of. The substrate only sets the lattice in the plane. Strain is positive under tension, against a lattice that in an alloy is interpolated linearly between calculated ones.", "barriers_from_the_first_layer_into_the_second_eV": {"r²SCAN": {"electrons": 0.243, "holes": -0.056}, "HSE06": {"electrons": 0.203, "holes": -0.049}, "dielectric-dependent hybrid": {"electrons": 0.255, "holes": 0.046}, "that hybrid with spin–orbit coupling": {"electrons": 0.256, "holes": 0.046}}, "calculated_alignment": "between straddling and staggered, as one barrier is under 0.1 eV", "layers": [{"material": "β-Al₀.₂₅Ga₁.₇₅O₃", "is_an_ordered_model_of_an_alloy": true, "strains_along_the_cell_vectors_in_the_plane_percent": [0.41, 0.46], "principal_strains_in_the_plane_percent": [0.41, 0.48], "strain_along_the_growth_percent": -0.43, "mean_bonds_A": {"Al–O": 1.945, "Ga–O": 1.997, "Ga–O in tetrahedra": 1.846}, "electronic_permittivity_r2scan": 3.67, "share_of_exact_exchange": 0.272, "orbitals_of_the_edges_r2scan": {"valence": {"O 2p": 0.985, "Ga 4p": 0.006, "Ga 3d": 0.006}, "conduction": {"O 2s": 0.312, "O 2p": 0.026, "Al 3s": 0.039, "Ga 4s": 0.607, "Ga 4p": 0.015}}, "gap_eV": {"r²SCAN": 3.154, "HSE06": 4.292, "dielectric-dependent hybrid": 5.239, "that hybrid with spin–orbit coupling": 5.24}, "structure_before_relaxing_A": {"symbols": ["O", "O", "O", "O", "O", "O", "O", "O", "O", "O", "O", "O", "Al", "Ga", "Ga", "Ga", "Ga", "Ga", "Ga", "Ga"], "cell": [[5.809, 0.0, 0.0], [-2.925066, 11.899769, 0.0], [0.0, 0.0, 3.014985]], "positions": [[0.156354, 1.963462, 0.0], [2.764431, 2.05866, 0.0], [0.04208, 5.902285, 0.0], [2.841854, 5.997484, 0.0], [0.119503, 9.841109, 0.0], [2.72758, 9.936307, 0.0], [4.304387, 0.047599, 1.507493], [1.582036, 3.891225, 1.507493], [4.190113, 3.986423, 1.507493], [-1.306179, 7.913346, 1.507493], [1.301898, 8.008545, 1.507493], [-1.420453, 11.85217, 1.507493], [2.990452, 4.045922, 0.0], [-0.106518, 7.853848, 0.0], [1.356015, 1.903963, 1.507493], [1.527919, 9.995806, 1.507493], [4.354899, 1.070979, 0.0], [-1.470965, 10.82879, 0.0], [-0.008432, 4.878905, 1.507493], [2.892366, 7.020864, 1.507493]]}, "structure_after_relaxing_A": {"symbols": ["O", "O", "O", "O", "O", "O", "O", "O", "O", "O", "O", "O", "Al", "Ga", "Ga", "Ga", "Ga", "Ga", "Ga", "Ga"], "cell": [[5.809, 0.0, 0.0], [-2.925066, 11.899769, 0.0], [0.0, 0.0, 3.009877]], "positions": [[0.160487, 1.993425, 0.0], [2.79136, 2.129432, 0.0], [0.03143, 5.880489, 0.0], [2.842587, 5.92308, 0.0], [0.115785, 9.829417, 0.0], [2.735962, 9.956781, 0.0], [4.311138, 0.058715, 1.504938], [1.615019, 3.909708, 1.504938], [4.132336, 4.01775, 1.504938], [-1.324289, 7.877501, 1.504938], [1.308981, 7.993755, 1.504938], [-1.411767, 11.883042, 1.504938], [2.973799, 4.062206, 0.0], [-0.103024, 7.811971, 0.0], [1.385064, 1.917858, 1.504938], [1.520453, 10.008525, 1.504938], [4.359147, 1.108296, 0.0], [-1.46156, 10.830242, 0.0], [-0.025392, 4.829126, 1.504938], [2.881826, 6.976373, 1.504938]]}}, {"material": "β-Al₀.₇₅In₀.₂₅GaO₃", "is_an_ordered_model_of_an_alloy": true, "strains_along_the_cell_vectors_in_the_plane_percent": [0.33, -0.11], "principal_strains_in_the_plane_percent": [-0.4, 0.45], "strain_along_the_growth_percent": -0.47, "mean_bonds_A": {"In–O": 2.131, "Al–O": 1.947, "Ga–O in tetrahedra": 1.845}, "electronic_permittivity_r2scan": 3.49, "share_of_exact_exchange": 0.286, "orbitals_of_the_edges_r2scan": {"valence": {"O 2p": 0.982, "Ga 3d": 0.01}, "conduction": {"O 2s": 0.293, "O 2p": 0.073, "In 5s": 0.152, "Al 3s": 0.122, "Ga 4s": 0.344, "Ga 4p": 0.009}}, "gap_eV": {"r²SCAN": 3.34, "HSE06": 4.446, "dielectric-dependent hybrid": 5.54, "that hybrid with spin–orbit coupling": 5.541}, "structure_before_relaxing_A": {"symbols": ["O", "O", "O", "O", "O", "O", "O", "O", "O", "O", "O", "O", "In", "Al", "Al", "Al", "Ga", "Ga", "Ga", "Ga"], "cell": [[5.809, 0.0, 0.0], [-2.925066, 11.899769, 0.0], [0.0, 0.0, 3.036584]], "positions": [[0.156354, 1.963462, 0.0], [2.764431, 2.05866, 0.0], [0.04208, 5.902285, 0.0], [2.841854, 5.997484, 0.0], [0.119503, 9.841109, 0.0], [2.72758, 9.936307, 0.0], [4.304387, 0.047599, 1.518292], [1.582036, 3.891225, 1.518292], [4.190113, 3.986423, 1.518292], [-1.306179, 7.913346, 1.518292], [1.301898, 8.008545, 1.518292], [-1.420453, 11.85217, 1.518292], [2.990452, 4.045922, 0.0], [-0.106518, 7.853848, 0.0], [1.356015, 1.903963, 1.518292], [1.527919, 9.995806, 1.518292], [4.354899, 1.070979, 0.0], [-1.470965, 10.82879, 0.0], [-0.008432, 4.878905, 1.518292], [2.892366, 7.020864, 1.518292]]}, "structure_after_relaxing_A": {"symbols": ["O", "O", "O", "O", "O", "O", "O", "O", "O", "O", "O", "O", "In", "Al", "Al", "Al", "Ga", "Ga", "Ga", "Ga"], "cell": [[5.809, 0.0, 0.0], [-2.925066, 11.899769, 0.0], [0.0, 0.0, 3.022739]], "positions": [[0.15985, 1.788533, 0.0], [2.67447, 1.894332, 0.0], [0.103557, 6.046515, 0.0], [2.884004, 6.193272, 0.0], [0.131325, 9.831869, 0.0], [2.664184, 9.924604, 0.0], [4.281966, -0.064807, 1.511369], [1.447358, 3.770588, 1.511369], [4.373419, 3.959601, 1.511369], [-1.195848, 7.972576, 1.511369], [1.287106, 8.108012, 1.511369], [-1.465964, 11.813845, 1.511369], [2.966669, 4.07, 0.0], [-0.04586, 7.923644, 0.0], [1.293832, 1.773036, 1.511369], [1.485024, 10.006735, 1.511369], [4.314647, 0.98351, 0.0], [-1.50261, 10.774258, 0.0], [0.042886, 4.99252, 1.511369], [2.939327, 7.235049, 1.511369]]}}], "superlattice": {"thicknesses_A": {"β-Al₀.₂₅Ga₁.₇₅O₃": 10.5, "β-Al₀.₇₅In₀.₂₅GaO₃": 10.6}, "atoms_held": [2, 5, 9, 12, 16, 19, 22, 25, 29, 32, 36, 39, 44, 47, 50, 53, 58, 61, 64, 67, 71, 74, 78, 81, 85, 88, 93, 96, 100, 103, 107, 110, 113, 116, 121, 124, 127, 130, 135, 138], "structure_before_relaxing_A": {"symbols": ["O", "O", "O", "O", "O", "O", "O", "O", "O", "O", "O", "O", "O", "O", "O", "O", "O", "O", "O", "O", "O", "O", "O", "O", "O", "O", "O", "O", "O", "O", "O", "O", "O", "O", "O", "O", "O", "O", "O", "O", "O", "O", "Al", "Al", "Al", "Al", "Ga", "Ga", "Ga", "Ga", "Ga", "Ga", "Ga", "Ga", "Ga", "Ga", "Ga", "Ga", "Ga", "Ga", "Ga", "Ga", "Ga", "Ga", "Ga", "Ga", "Ga", "Ga", "Ga", "Ga", "O", "O", "O", "O", "O", "O", "O", "O", "O", "O", "O", "O", "O", "O", "O", "O", "O", "O", "O", "O", "O", "O", "O", "O", "O", "O", "O", "O", "O", "O", "O", "O", "O", "O", "O", "O", "O", "O", "O", "O", "O", "O", "In", "In", "In", "Al", "Al", "Al", "Al", "Al", "Al", "Al", "Al", "Al", "Al", "Al", "Ga", "Ga", "Ga", "Ga", "Ga", "Ga", "Ga", "Ga", "Ga", "Ga", "Ga", "Ga", "Ga", "Ga"], "cell": [[5.809, 0.0, 0.0], [-2.925066, 11.899769, 0.0], [0.0, 0.0, 21.114156]], "positions": [[0.160487, 1.993425, 0.0], [0.160487, 1.993425, 3.009877], [0.160487, 1.993425, 6.019754], [0.160487, 1.993425, 9.029631], [2.79136, 2.129432, 3.009877], [2.79136, 2.129432, 6.019754], [2.79136, 2.129432, 9.029631], [0.03143, 5.880489, 0.0], [0.03143, 5.880489, 3.009877], [0.03143, 5.880489, 6.019754], [0.03143, 5.880489, 9.029631], [2.842587, 5.92308, 3.009877], [2.842587, 5.92308, 6.019754], [2.842587, 5.92308, 9.029631], [0.115785, 9.829417, 0.0], [0.115785, 9.829417, 3.009877], [0.115785, 9.829417, 6.019754], [0.115785, 9.829417, 9.029631], [2.735962, 9.956781, 3.009877], [2.735962, 9.956781, 6.019754], [2.735962, 9.956781, 9.029631], [4.311138, 0.058715, 1.504938], [4.311138, 0.058715, 4.514815], [4.311138, 0.058715, 7.524692], [1.615019, 3.909708, 1.504938], [1.615019, 3.909708, 4.514815], [1.615019, 3.909708, 7.524692], [1.615019, 3.909708, 10.534569], [4.132336, 4.01775, 1.504938], [4.132336, 4.01775, 4.514815], [4.132336, 4.01775, 7.524692], [-1.324289, 7.877501, 1.504938], [-1.324289, 7.877501, 4.514815], [-1.324289, 7.877501, 7.524692], [-1.324289, 7.877501, 10.534569], [1.308981, 7.993755, 1.504938], [1.308981, 7.993755, 4.514815], [1.308981, 7.993755, 7.524692], [-1.411767, 11.883042, 1.504938], [-1.411767, 11.883042, 4.514815], [-1.411767, 11.883042, 7.524692], [-1.411767, 11.883042, 10.534569], [2.973799, 4.062206, 0.0], [2.973799, 4.062206, 3.009877], [2.973799, 4.062206, 6.019754], [2.973799, 4.062206, 9.029631], [-0.103024, 7.811971, 3.009877], [-0.103024, 7.811971, 6.019754], [-0.103024, 7.811971, 9.029631], [1.385064, 1.917858, 1.504938], [1.385064, 1.917858, 4.514815], [1.385064, 1.917858, 7.524692], [1.520453, 10.008525, 1.504938], [1.520453, 10.008525, 4.514815], [1.520453, 10.008525, 7.524692], [1.520453, 10.008525, 10.534569], [4.359147, 1.108296, 0.0], [4.359147, 1.108296, 3.009877], [4.359147, 1.108296, 6.019754], [4.359147, 1.108296, 9.029631], [-1.46156, 10.830242, 3.009877], [-1.46156, 10.830242, 6.019754], [-1.46156, 10.830242, 9.029631], [-0.025392, 4.829126, 1.504938], [-0.025392, 4.829126, 4.514815], [-0.025392, 4.829126, 7.524692], [2.881826, 6.976373, 1.504938], [2.881826, 6.976373, 4.514815], [2.881826, 6.976373, 7.524692], [2.881826, 6.976373, 10.534569], [0.15985, 1.788533, 12.045939], [0.15985, 1.788533, 15.068678], [0.15985, 1.788533, 18.091417], [2.67447, 1.894332, 12.045939], [2.67447, 1.894332, 15.068678], [2.67447, 1.894332, 18.091417], [2.67447, 1.894332, 0.0], [0.103557, 6.046515, 12.045939], [0.103557, 6.046515, 15.068678], [0.103557, 6.046515, 18.091417], [2.884004, 6.193272, 12.045939], [2.884004, 6.193272, 15.068678], [2.884004, 6.193272, 18.091417], [2.884004, 6.193272, 0.0], [0.131325, 9.831869, 12.045939], [0.131325, 9.831869, 15.068678], [0.131325, 9.831869, 18.091417], [2.664184, 9.924604, 12.045939], [2.664184, 9.924604, 15.068678], [2.664184, 9.924604, 18.091417], [2.664184, 9.924604, 0.0], [1.3569, 11.834962, 10.534569], [1.3569, 11.834962, 13.557308], [1.3569, 11.834962, 16.580047], [1.3569, 11.834962, 19.602786], [1.447358, 3.770588, 13.557308], [1.447358, 3.770588, 16.580047], [1.447358, 3.770588, 19.602786], [4.373419, 3.959601, 10.534569], [4.373419, 3.959601, 13.557308], [4.373419, 3.959601, 16.580047], [4.373419, 3.959601, 19.602786], [-1.195848, 7.972576, 13.557308], [-1.195848, 7.972576, 16.580047], [-1.195848, 7.972576, 19.602786], [1.287106, 8.108012, 10.534569], [1.287106, 8.108012, 13.557308], [1.287106, 8.108012, 16.580047], [1.287106, 8.108012, 19.602786], [-1.465964, 11.813845, 13.557308], [-1.465964, 11.813845, 16.580047], [-1.465964, 11.813845, 19.602786], [2.966669, 4.07, 12.045939], [2.966669, 4.07, 15.068678], [2.966669, 4.07, 18.091417], [-0.04586, 7.923644, 12.045939], [-0.04586, 7.923644, 15.068678], [-0.04586, 7.923644, 18.091417], [-0.04586, 7.923644, 0.0], [1.293832, 1.773036, 10.534569], [1.293832, 1.773036, 13.557308], [1.293832, 1.773036, 16.580047], [1.293832, 1.773036, 19.602786], [1.485024, 10.006735, 13.557308], [1.485024, 10.006735, 16.580047], [1.485024, 10.006735, 19.602786], [4.314647, 0.98351, 12.045939], [4.314647, 0.98351, 15.068678], [4.314647, 0.98351, 18.091417], [-1.50261, 10.774258, 12.045939], [-1.50261, 10.774258, 15.068678], [-1.50261, 10.774258, 18.091417], [-1.50261, 10.774258, 0.0], [0.042886, 4.99252, 10.534569], [0.042886, 4.99252, 13.557308], [0.042886, 4.99252, 16.580047], [0.042886, 4.99252, 19.602786], [2.939327, 7.235049, 13.557308], [2.939327, 7.235049, 16.580047], [2.939327, 7.235049, 19.602786]]}, "structure_after_relaxing_A": {"symbols": ["O", "O", "O", "O", "O", "O", "O", "O", "O", "O", "O", "O", "O", "O", "O", "O", "O", "O", "O", "O", "O", "O", "O", "O", "O", "O", "O", "O", "O", "O", "O", "O", "O", "O", "O", "O", "O", "O", "O", "O", "O", "O", "Al", "Al", "Al", "Al", "Ga", "Ga", "Ga", "Ga", "Ga", "Ga", "Ga", "Ga", "Ga", "Ga", "Ga", "Ga", "Ga", "Ga", "Ga", "Ga", "Ga", "Ga", "Ga", "Ga", "Ga", "Ga", "Ga", "Ga", "O", "O", "O", "O", "O", "O", "O", "O", "O", "O", "O", "O", "O", "O", "O", "O", "O", "O", "O", "O", "O", "O", "O", "O", "O", "O", "O", "O", "O", "O", "O", "O", "O", "O", "O", "O", "O", "O", "O", "O", "O", "O", "In", "In", "In", "Al", "Al", "Al", "Al", "Al", "Al", "Al", "Al", "Al", "Al", "Al", "Ga", "Ga", "Ga", "Ga", "Ga", "Ga", "Ga", "Ga", "Ga", "Ga", "Ga", "Ga", "Ga", "Ga"], "cell": [[5.809, 0.0, 0.0], [-2.925066, 11.899769, 0.0], [0.0, 0.0, 21.114156]], "positions": [[0.178272, 1.876896, -0.067984], [0.164392, 1.97209, 2.991653], [0.160487, 1.993425, 6.019754], [0.193373, 1.894045, 9.085115], [2.787557, 2.127311, 2.994091], [2.79136, 2.129432, 6.019754], [2.766784, 2.090673, 9.065993], [0.060329, 5.996884, 0.023946], [0.032683, 5.893938, 3.013455], [0.03143, 5.880489, 6.019754], [0.060743, 5.940252, 8.997935], [2.84171, 5.939991, 2.993084], [2.842587, 5.92308, 6.019754], [2.845499, 5.95035, 9.058417], [0.108763, 9.795308, -0.052789], [0.112807, 9.821052, 3.000846], [0.115785, 9.829417, 6.019754], [0.115289, 9.83923, 9.026601], [2.730415, 9.945916, 2.993182], [2.735962, 9.956781, 6.019754], [2.739131, 9.928466, 9.048851], [4.301007, 0.042981, 1.493607], [4.311138, 0.058715, 4.514815], [4.316959, 0.059599, 7.526468], [1.599187, 3.906383, 1.494533], [1.615019, 3.909708, 4.514815], [1.608785, 3.9042, 7.523091], [1.531967, 3.816482, 10.404087], [4.133574, 4.037312, 1.531731], [4.132336, 4.01775, 4.514815], [4.132055, 4.018377, 7.495097], [-1.297374, 7.884005, 1.432489], [-1.324289, 7.877501, 4.514815], [-1.330917, 7.886102, 7.526315], [-1.265708, 7.923743, 10.595344], [1.297202, 8.004069, 1.442539], [1.308981, 7.993755, 4.514815], [1.31008, 8.005022, 7.52371], [-1.417307, 11.84455, 1.485571], [-1.411767, 11.883042, 4.514815], [-1.410509, 11.869464, 7.525777], [-1.436721, 11.869658, 10.547694], [2.958892, 4.05204, 0.061791], [2.971327, 4.064119, 3.018453], [2.973799, 4.062206, 6.019754], [2.95804, 4.046524, 8.963792], [-0.113512, 7.824342, 2.988181], [-0.103024, 7.811971, 6.019754], [-0.106401, 7.855967, 9.035129], [1.366894, 1.884114, 1.466553], [1.385064, 1.917858, 4.514815], [1.372787, 1.893884, 7.546971], [1.523257, 10.004566, 1.469472], [1.520453, 10.008525, 4.514815], [1.524039, 10.013352, 7.530674], [1.522109, 10.010043, 10.566986], [4.340065, 1.064404, -0.037263], [4.353193, 1.098604, 2.997266], [4.359147, 1.108296, 6.019754], [4.351175, 1.097703, 9.045473], [-1.465949, 10.824287, 3.007183], [-1.46156, 10.830242, 6.019754], [-1.469902, 10.830488, 9.040452], [-0.028899, 4.873826, 1.488781], [-0.025392, 4.829126, 4.514815], [-0.030422, 4.842759, 7.526962], [2.890661, 6.996891, 1.481566], [2.881826, 6.976373, 4.514815], [2.876449, 6.981361, 7.527237], [2.90846, 7.091836, 10.51939], [0.179005, 1.858066, 12.046711], [0.15985, 1.788533, 15.068678], [0.162288, 1.834211, 18.095913], [2.691435, 1.918054, 12.048447], [2.67447, 1.894332, 15.068678], [2.686448, 1.912259, 18.087791], [2.766501, 2.086742, -0.0486], [0.061686, 5.974977, 12.013889], [0.103557, 6.046515, 15.068678], [0.068071, 5.990601, 18.127155], [2.855795, 6.15394, 12.084653], [2.884004, 6.193272, 15.068678], [2.862652, 6.169365, 18.065565], [2.836575, 5.949597, -0.037332], [0.115042, 9.814959, 12.088885], [0.131325, 9.831869, 15.068678], [0.122242, 9.815932, 18.109423], [2.703316, 9.942126, 12.122248], [2.664184, 9.924604, 15.068678], [2.660556, 9.947481, 18.083392], [2.695063, 9.947403, -0.0862], [1.370041, 11.918291, 10.53148], [1.359747, 11.84609, 13.552305], [1.3569, 11.834962, 16.580047], [1.353316, 11.851662, 19.606966], [1.466202, 3.773307, 13.540955], [1.447358, 3.770588, 16.580047], [1.523497, 3.819035, 19.728499], [4.24371, 3.992569, 10.311029], [4.36945, 3.942203, 13.533026], [4.373419, 3.959601, 16.580047], [4.243399, 4.009488, 19.821808], [-1.19241, 7.944963, 13.566438], [-1.195848, 7.972576, 16.580047], [-1.230638, 7.90087, 19.60233], [1.289679, 8.02939, 10.585299], [1.282478, 8.096125, 13.562419], [1.287106, 8.108012, 16.580047], [1.289384, 8.06159, 19.600134], [-1.457172, 11.841988, 13.569625], [-1.465964, 11.813845, 16.580047], [-1.435101, 11.867888, 19.596222], [2.994117, 4.070398, 11.983045], [2.966669, 4.07, 15.068678], [2.991567, 4.072024, 18.145749], [-0.059717, 7.87804, 12.058408], [-0.04586, 7.923644, 15.068678], [-0.061077, 7.88583, 18.106164], [-0.073939, 7.861118, -0.018516], [1.354924, 1.843895, 10.557704], [1.308195, 1.801854, 13.571845], [1.293832, 1.773036, 16.580047], [1.345093, 1.839555, 19.583657], [1.480865, 10.005541, 13.573092], [1.485024, 10.006735, 16.580047], [1.48001, 9.992904, 19.579252], [4.34538, 1.022885, 12.063618], [4.314647, 0.98351, 15.068678], [4.329827, 0.986453, 18.089891], [-1.477471, 10.808786, 12.058104], [-1.50261, 10.774258, 15.068678], [-1.499797, 10.786479, 18.102471], [-1.480773, 10.796065, -0.028426], [0.01161, 4.899244, 10.49906], [0.046288, 4.974756, 13.560697], [0.042886, 4.99252, 16.580047], [0.012319, 4.923594, 19.652586], [2.93604, 7.231091, 13.561447], [2.939327, 7.235049, 16.580047], [2.915481, 7.1146, 19.632933]]}}, "run_times": ["r²SCAN relaxation of a strained layer in the DFT code, 2 runs (20 atoms): 59 to 64 s each on 16 vCPUs (AMD EPYC).", "r²SCAN bands and permittivity of a strained layer in the DFT code, 2 runs (20 atoms): 416 to 622 s each on 16 vCPUs (AMD EPYC, Intel Xeon).", "r²SCAN, HSE06, dielectric-dependent hybrid and spin–orbit levels of a strained layer in the DFT code, 2 runs (20 atoms): 78 to 196 s each on 16 vCPUs (AMD EPYC, Intel Xeon).", "r²SCAN relaxation of the superlattice (140 atoms): 130 s on 16 vCPUs (AMD EPYC)."]}